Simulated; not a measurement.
{"formula": "SnGe7Te8", "space_group": "R3m", "property": "point defect", "of": {"defect": "In on Sn's site"}, "method": {"name": "DD-RSH-CAM supercell at one k-point, with the atoms held where r²SCAN+rVV10 left them after a search in PBEsol, and corrected for its size", "program": "VASP 6.6.1, with our DFT code for the band gap and the permittivities, and pydefect 0.10.1 for the correction", "known_error": "Seventeen donors' levels were 0.19 eV from measured ones on average, but the six deeper than 0.1 eV were 0.4 off and the worst 1.7."}, "notes": ["Those differ slightly, which adds to the error of any difference between the runs, and can by itself fail a check.", "Only the nearest neighbours are listed, so longer bonds may be left out.", "The remaining notes are on the crystal's structure and ground state.", "The ground state's two gaps alone don't show whether spin–orbit coupling has inverted the bands."], "caution": "Some of these results are doubtful; see the notes after them.", "structure": {"cell": {"a": 8.415, "c": 21.837}, "sites": [["Sn", "3a", 0, 0, 0], ["Ge", "3a", 0, 0, 0.4979], ["Ge", "9b", 0.1672, 0.8328, 0.3267], ["Ge", "9b", 0.1662, 0.8338, 0.8279], ["Te", "3a", 0, 0, 0.2611], ["Te", "3a", 0, 0, 0.7614], ["Te", "9b", 0.1619, 0.8381, 0.5923], ["Te", "9b", 0.1685, 0.8315, 0.0964]], "relaxed_in": "r²SCAN+rVV10", "starting_structure": "an ordered model of a disordered alloy, made by putting other elements into a structure from the Materials Project or the Crystallography Open Database and relaxing it with the learned potential PET-OMat"}, "values": {"host_band_gap_eV": 0.41, "stable_charges": [0, -1], "further_charges_may_be_stable": true, "transition_levels": [{"charges": "0/-1", "above_valence_band_eV": null, "below_conduction_band_eV": null}]}, "ground_state": {"method": "r²SCAN+rVV10", "program": "our DFT code", "energy_above_hull_meV_per_atom": 30, "magnetic_order": "none"}, "notes_on_the_results": {"notes": ["Charges from +1 to −1 were calculated, in a supercell of 64 atoms whose images lie 12.1 Å apart. There, at one mean-value k-point, away from Γ, VASP relaxed six defect structures with PBEsol, and then, with r²SCAN+rVV10, the best at each charge that the defect held. A relaxation stops, often at its first step in the second functional, once it is predicted to gain under 4 meV more in the first or 8 meV in the second, and that gain is counted. One that runs out of steps may have up to 50 meV left. The size correction (after Kumagai and Oba) uses a static permittivity of 34 to 93 by axis, from our DFT code's perturbation theory with r²SCAN. That functional gives this crystal a direct gap of only 0.38 eV, so the permittivity is a rough one, from a coarse k-mesh that avoids the points of high symmetry.", "VASP then ran DD-RSH-CAM on three of the defect's structures and on the perfect cell, with the atoms held. Those are the states that were stable in r²SCAN or might become so, and the hybrid hasn't tested any other charge. The valence-band top is the perfect cell's highest level, moved by r²SCAN's step from its k-point to the true top, and the gap of 0.4 eV is DD-RSH-CAM's by our DFT code. These values leave out spin–orbit coupling, which narrows the ground state's gap by 0.02 eV. DD-RSH-CAM's share of exact exchange falls from 100% at short range to 3% at long range, which is the inverse of the crystal's electronic permittivity, and is half way between at 0.4 Å.", "A carrier is widely spread in the hybrid. In so small a cell its exchange with itself and the size correction then make its level too deep, so that isn't settled. In our tests such acceptors came out 0.15 to 0.35 eV deeper than measured.", "A charge of +1 isn't counted, since its last carriers are probably the band's own, which only so small a cell holds near the defect.", "As the Fermi level rises through the gap, the defect's charge seems to go from +1 to 0, then −1. (+1/0) isn't settled, and came out 0.03 eV above the valence-band top and 0.38 eV below the conduction-band bottom. (0/−1) isn't settled, and came out 0.10 eV above the valence-band top and 0.31 eV below the conduction-band bottom.", "Counting from the valence-band top, the study from r²SCAN+rVV10's energies, in HSE06's gap of 0.6 eV, has (0/−1) at 0.04 eV. That puts (0/−1) 0.51 eV below HSE06's conduction-band bottom.", "At a charge of −1, it has 6 Te at 3.01 to 3.23 Å, where Sn had 6 Te at 2.98 to 3.23 Å. At a charge of 0, with one unpaired electron, it has 6 Te at 2.98 to 3.20 Å, where Sn had 6 Te at 2.98 to 3.23 Å. At a charge of +1, it has 6 Te at 2.93 to 3.19 Å, where Sn had 6 Te at 2.98 to 3.23 Å.", "At a charge of +1 and 0 a carrier has a wide orbital, which in so small a cell gains up to 0.05 eV too much by exchange with itself, so it may be bound that much less.", "The remaining notes are on the crystal's structure and ground state.", "In r²SCAN+rVV10, a gap as narrow as this crystal's is often half the real one, or less."]}, "run_times": {"this_property": ["Our DFT code, r²SCAN DFPT permittivity and Born charges with their ground state, 2 runs (16 atoms): 4.3 min (25 k-points) and 8.8 min (108 k-points, 384-point k-mesh for the field's response in a reduced basis) on 16 vCPUs (AMD EPYC).", "Our DFT code, r²SCAN DFPT permittivity and Born charges with their ground state (16 atoms, 7×7×7 k-mesh, 7×7×7 k-mesh for the density and further k-points of its own for the field's response): 6.8 min on 16 vCPUs (AMD EPYC).", "Our DFT code, RPA@r²SCAN dielectric matrix at one q-point with its ground state (16 atoms, 1 k-point, 1,862 empty bands, 150 eV screening cutoff): 36 s on 16 vCPUs (AMD EPYC).", "Our DFT code, DD-RSH-CAM single point (16 atoms, 50 k-points): 3.4 min on 16 vCPUs (AMD EPYC).", "Our DFT code, DD-RSH-CAM's screened stand-in single point with band energies (16 atoms, 50 k-points, bands at 3 k-points): 6.2 min on 16 vCPUs (AMD EPYC).", "Our DFT code, r²SCAN single point, 2 runs (16 atoms): 9 s (3×3×3 k-mesh) and 27 s (108 k-points) on 4 vCPUs (Intel Xeon 6975P-C).", "Our DFT code, r²SCAN single point with band energies, 4 runs (16 atoms): from 13 s (4×4×4 k-mesh, bands at 3 k-points) to 1.9 min (4×4×4 k-mesh, bands at 50 k-points) on 4 vCPUs, summing to 3.2 min.", "Our DFT code, HSE06 single point with band energies (16 atoms, 50 k-points, bands at 3 k-points): 4.4 min on 16 vCPUs (AMD EPYC).", "Our DFT code, r²SCAN DFPT Γ-point phonons with their ground state (16 atoms, 25 k-points): 29 min on 16 vCPUs (AMD EPYC).", "pydefect, finite-size charge corrections, 8 runs: 2 to 3 s each on 4 vCPUs (AMD EPYC), summing to 18 s.", "Its runs, timed or not, include those on the perfect crystal, and the semilocal search for the defect's structures."]}}